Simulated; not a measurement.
{"formula": "LaAu5Si2", "space_group": "Immm", "property": "optical response and colour of a metal", "method": {"name": "r²SCAN", "program": "dft", "known_error": "In our tests on 21 metals, its reflectance near 633 nm missed the measured one by 4 percentage points in the median, but by 19 to 28 in copper, TiN and AuAl₂, and in an earlier test by 38 in VN."}, "notes": ["The spectrum is that of independent particles, without local fields or spin–orbit coupling. The free electrons' damping isn't calculated, but taken as 0.1 eV. The transitions between bands are smeared by 0.1 eV, and their lifetimes, which would smooth peaks and dips, are left out.", "A reflectance is a flat surface's at normal incidence, and the colour is that of its mirror reflection in daylight. They and ε are means over polarisations. The film is free-standing and has that mean ε, and the sunlight is AM1.5G. The sphere is far smaller than the wavelength, and a value for a range is a mean over photon energy.", "r²SCAN puts the filled d bands of Au too high, so any transitions from them begin too low, in a true metal by some tenths of an eV. r²SCAN misplaces the f levels of La, so the transitions from or to them are unreliable.", "The lowest plasmon is taken as the first energy at which ε₁ rises through zero with an ε₂ under 2, or under 5 if that zero is sharp. The strongest peak of energy loss can lie far higher. Over 8 eV ε₁ often grazes zero, so the plasmon can be many eV wide, and another zero could have counted. Its energy hasn't been tested against measurement."], "structure": {"cell": {"a": 4.334, "b": 7.145, "c": 10.016}, "sites": [["La", "2a", 0, 0, 0], ["Au", "2d", 0.5, 0, 0.5], ["Au", "8l", 0, 0.2002, 0.3535], ["Si", "4j", 0.5, 0, 0.2543]], "relaxed_in": "r²SCAN", "starting_structure": "a calculated one from the Alexandria database"}, "values": {"unscreened_plasma_energy_of_free_electrons_eV": 4.76, "least_unscreened_plasma_energy_over_polarisations_eV": 4.54, "polarisation_of_plasmon_and_onset": "none, as they are those of the mean ε", "lowest_plasmon_eV": 12.03, "interband_onset_eV": null, "reflectance_percent": {"450 nm": 46, "550 nm": 49, "633 nm": 56, "650 nm": 56}, "permittivity_at_633_nm": {"ε1": -3.3, "ε2": 18}, "interband_ε2": {"0.5 eV": 48, "0.75 eV": 40, "1 eV": 26, "1.25 eV": 20, "1.5 eV": 19, "2 eV": 17, "3 eV": 12, "5 eV": 7.5}, "plasmonic_quality_−ε1/ε2_at_633_nm": 0.18, "colour_CIELAB": {"L*": 76, "a*": 5, "b*": 5, "C*": 7}, "sunlight_absorbed_by_an_opaque_piece_percent": 43, "daylight_through_a_10_nm_film_percent": 31, "width_of_hyperbolic_range_eV": 0.0, "absorption_of_a_small_sphere_in_water_um2_per_um3": {"400 to 700 nm": 18, "700 to 1350 nm": 6.5}, "mean_interband_ε2_from_800_to_2500_nm": 29}, "ground_state": {"method": "r²SCAN", "program": "dft", "energy_above_hull_meV_per_atom": 34, "magnetic_order": "none"}, "notes_on_the_results": {"notes": ["The free electrons' plasma energy is 4.76 eV (4.7 along a, 4.5 along b and 5.0 along c). The mean ε₁ first rises through zero at 1.67 eV, but with an ε₂ of 19 that is too damped to count as a plasmon. The lowest zero that is sharp, or has little loss, is the plasmon at 12.03 eV.", "The mean ε₂ of the transitions between bands is already over 1 at 0.3 eV, the lowest energy that is looked at, so no onset is given. A clear window, in which it stays under 1 just above the plasmon, is looked for only where the plasmon lies under 5 eV.", "At 633 nm, depending on the polarisation, it reflects 54% along a, 55% along b and 59% along c, a contrast of 5 points.", "The absorption of a small sphere of it in water has no strong, clear peak between 0.5 and 5 eV, but rises to 68 μm² per μm³ by 5 eV. The sphere's plasmon needs ε₁ near −3.5 and a small ε₂.", "From 2.27 eV to 4.98 eV, ε₁ is negative for one polarisation and positive for another, and that is the widest of several such stretches. But to count as hyperbolic it has to be larger in size than ε₂ in both, and no such range is 0.05 eV wide. Within that stretch it comes nearest at 3.79 eV, where ε is −3.4 + 14i along a, 2.3 + 9.5i along b and −2.2 + 11i along c."]}, "run_times": {"this_property": ["r²SCAN single point with independent-particle optics (8 atoms, 360 k-points, 117 bands, k·p interpolation between the k-points): 1.7 min on 4 vCPUs (AMD EPYC)."]}}